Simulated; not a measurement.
{"formula": "CsSnSeS2", "space_group": "P-1", "property": "Bader charges", "method": {"name": "r²SCAN+rVV10, with Bader's analysis of the density", "program": "our DFT code", "known_error": "In our tests on over 100 crystals, our DFT code's and VASP's mean charges of an element differed by 0.01 e in the median, and by about 0.3 e at most, in perchlorates, where our DFT code's match a calculation with all the electrons."}, "notes": ["A Bader charge is not an oxidation state: in a salt it's usually smaller, and in an alloy it also counts how the atoms share the space.", "Our own script averages the atoms' charges, and gives any maximum of the density on a bond between two like atoms of a non-metal or metalloid to those atoms.", "The values leave out spin–orbit coupling.", "The remaining notes are on the crystal's structure and ground state.", "The gap in r²SCAN+rVV10 is typically 20 to 30% too narrow, by our tests."], "structure": {"cell": {"a": 6.856, "b": 7.946, "c": 6.918, "alpha": 93.35, "beta": 109.93, "gamma": 115.31}, "sites": [["Cs", "2i", 0.233, 0.3725, 0.1738], ["Sn", "2i", 0.2276, 0.9325, 0.5187], ["Se", "2i", 0.19, 0.6153, 0.6283], ["S", "2i", 0.222, 0.2057, 0.6869], ["S", "2i", 0.3344, 0.9481, 0.2191]], "relaxed_in": "r²SCAN+rVV10", "starting_structure": "a calculated one, made by putting other elements into a structure from the Materials Project or the Crystallography Open Database and relaxing it with the learned potential PET-OMat"}, "values": {"mean_charges_e": {"Cs": 0.82, "Sn": 1.57, "Se": -0.45, "S": -0.97}, "mean_basin_volumes_Å3": {"Cs": 38.1, "Sn": 17.2, "Se": 33.0, "S": 33.5}}, "ground_state": {"method": "r²SCAN+rVV10", "program": "our DFT code", "energy_above_hull_meV_per_atom": 0, "magnetic_order": "none"}, "run_times": {"this_property": ["Our DFT code, r²SCAN+rVV10 single point with Bader charges (10 atoms, 144 k-points): 15 s on 16 vCPUs (AMD EPYC)."]}}